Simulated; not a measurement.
{"material": "amorphous Ti₄₃Nb₂₉Si₂₈ oxide", "nominal_atomic_percent": {"Nb": 9.22, "O": 68.2, "Si": 8.9, "Ti": 13.67}, "how_its_cells_were_made": "The learned potential PET-MAD-S 1.6 cooled 6 melts of about 101 atoms (starting temperature 3800 to 4200 K) at 84 to 93 K/ps, with its pressure corrected to DFT's, to 45% of their starting temperature, and then to 300 K in a few ps. VASP, in r²SCAN+rVV10 without spin, then relaxed each glass's atoms and volume at 0 K. Springs kept the hot anions from pairing. So fast a quench leaves more disorder than a real glass has, and the composition may really crystallise or unmix.", "cells": 6, "density": {"method": "The volume that VASP's r²SCAN+rVV10 gave after the learned potential's quench.", "known_error": "It was 4% from the measured density (root mean square) in 45 oxide glasses and dense films.", "g_per_cm3": 3.63}, "thermal_conductivity": {"method": "Calculated by the harmonic theory of Allen and Feldman, in r²SCAN+rVV10 without spin, by our plane-wave PAW DFT code. That relaxed each cell's atoms again at its volume, to 0.003 eV/Å, and found its force constants by perturbation theory, at 500 eV and Γ. They were interpolated to 4×4×4 wavevectors, with the long-ranged forces of the Born charges. A mode's diffusivity sums its couplings to the others by the heat flux, and we gave that sum's delta function a Gaussian's standard deviation of 1.2 to 1.3 meV, which is four spacings of the lower half of the modes. The modes have Bose–Einstein statistics, and the structure is frozen at every temperature. Anharmonicity, the long free paths of sound waves, any electrons' heat and a film's interfaces are left out.", "known_error": "It usually reads low, and it failed its check on films. For about 55 bulk oxide glasses at room temperature, it gave a median 0.8 of the measured value, and 0.65 to 1.1 for eight in ten. About a quarter of those were measured as diffusivities, which we multiplied by our own heat capacities. For 19 oxide and nitride films the median was 0.8 too, but that range was 0.5 to 1.6, and it predicted the changes between one laboratory's films no better than assuming none. In–Zn and In–Ga–Zn oxides read 0.45 to 0.75, and no oxide of Hf or Zr could be checked. Other temperatures are nearly unchecked, and the cold values can be much lower still, as Si₃N₄'s was at 100 K.", "numerical_tests": "In tests on three to fourteen oxide cells each, other k-points, a higher cutoff or HSE06 moved the value at 300 K by under 2%. Twice the atoms moved Al₂O₃'s by 2%, and SiO₂'s by −1 ± 8%. VASP's force constants, with our own sum, agreed within 3% in two cells.", "at_300_k_w_per_m_k": 0.879, "its_standard_error_over_the_cells": 0.02, "by_cell_at_300_k_w_per_m_k": {"1": 0.915, "2": 0.827, "3": 0.926, "4": 0.827, "5": 0.916, "6": 0.865}, "thermal_diffusivity_at_300_k_mm2_per_s": 0.401, "by_temperature_w_per_m_k": {"100 K": 0.429, "150 K": 0.6, "200 K": 0.722, "250 K": 0.812, "300 K": 0.879, "400 K": 0.969, "500 K": 1.02, "600 K": 1.06}}, "minimum_thermal_conductivity": {"method": "Cahill and Pohl's formula, for comparison, with the speeds of sound from Voigt's averages of VASP's r²SCAN+rVV10 elastic constants. For those a learned potential proposed how the ions follow a strain.", "known_error": "For about 75 oxides and nitrides, the value at 300 K was a median 1.0 times the measured one, and 0.7 to 1.6 for eight in ten. Such cells' Young's moduli average about a fifth under the measured ones, so the speeds are probably a tenth low.", "longitudinal_and_transverse_speeds_km_per_s": [5.42, 3.05], "at_300_k_w_per_m_k": 1.0, "at_high_temperature_w_per_m_k": 1.2}, "thermodynamics": {"method": "Our harmonic sums over the same r²SCAN+rVV10 modes of our DFT code, at constant volume.", "known_error": "They weren't checked against measurements. They leave out anharmonicity, expansion, the glass transition and the configurational entropy.", "heat_capacity_j_per_g_k": {"100 K": 0.229, "150 K": 0.358, "200 K": 0.461, "250 K": 0.542, "300 K": 0.604, "400 K": 0.691, "500 K": 0.744, "600 K": 0.778}, "vibrational_entropy_at_300_k_j_per_k_and_mole_of_atoms": 17.0, "zero_point_energy_mev_per_atom": 82.1}, "vibrations": {"method": "Our sums over the same harmonic r²SCAN+rVV10 modes and Allen–Feldman diffusivities of our DFT code, with the cells pooled. A participation ratio is 1 where all atoms share a mode's energy equally.", "known_error": "They weren't checked against measurements. In four cells of various glasses, VASP's wavenumbers agreed within about 5 cm⁻¹ (root mean square). So small a cell describes the lowest band poorly, and overstates a localised mode's participation ratio.", "columns": ["per cent of the modes", "their mean diffusivity in mm²/s", "per cent of the conductivity at 300 K", "their mean participation ratio at Γ", "per cent of the infrared intensity at Γ, by the Born charges of every cell"], "by_wavenumber_per_cm": {"0 to 100": [6.4, 0.753, 17.3, 0.36, 0.5], "100 to 200": [15.2, 0.507, 26.7, 0.44, 3.0], "200 to 300": [16.6, 0.402, 21.4, 0.45, 8.6], "300 to 400": [14.5, 0.333, 14.0, 0.43, 13.1], "400 to 500": [11.7, 0.255, 7.5, 0.35, 14.3], "500 to 600": [8.5, 0.254, 4.6, 0.29, 15.6], "600 to 700": [7.7, 0.277, 3.7, 0.27, 11.7], "700 to 800": [5.4, 0.286, 2.1, 0.23, 10.1], "800 to 900": [4.5, 0.24, 1.1, 0.18, 8.3], "900 to 1000": [4.7, 0.258, 1.0, 0.15, 8.1], "1000 to 1100": [3.5, 0.252, 0.5, 0.12, 5.1], "1100 to 1200": [0.8, 0.13, 0.1, 0.04, 1.3], "1200 to 1300": [0.2, 0.043, 0.0, 0.02, 0.4]}}, "dielectric_response": {"method": "Perturbation theory in r²SCAN+rVV10 by our DFT code, on a shifted 2×2×2 mesh, with the ions' part from the harmonic modes at Γ. One soft mode can dominate that part in a cell, so these are medians over every cell.", "known_error": "These weren't themselves checked against measurements. In 356 oxide cells both constants were a median 2% above those of a method in VASP, whose static constant erred by about 25% against measured oxides. That one was 1.6 to 1.8 times too high for five of nine films with much La or Zr, and only 0.4 to 0.6 of the four highest measured constants, those of Nb₂O₅, SrTa₂O₆, LaLuO₃ and a bismuth borate.", "electronic_dielectric_constant": 4.08, "static_dielectric_constant": 16.4, "mean_born_charges_e": {"Nb": 5.9, "O": -2.29, "Si": 3.99, "Ti": 4.87}}, "run_times": ["r²SCAN+rVV10 relaxation, perturbation theory with a field and Allen–Feldman sums in our DFT code, 6 runs (97 to 104 atoms): 485 to 610 s each on 16 vCPUs (AMD EPYC)."]}